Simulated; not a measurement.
{"formula": "Y7Ir2S2", "space_group": "Imm2", "property": "electric field gradients and quadrupole couplings", "method": {"name": "r²SCAN", "program": "dft", "known_error": "These runs use's own PAW data, which differ from the ground state's."}, "notes": ["The gradients are for atoms at rest. Vzz is the tensor's principal value of largest size. A coupling is the size of eQVzz/h, for the isotope's tabulated quadrupole moment Q (Stone, IAEA, INDC(NDS)-0833, 2021). A site's number counts its element's sites in the structure's order.", "Spin–orbit coupling is left out, which can move the gradients at and beside Ir. In our tests it moved some heavy elements' by next to nothing, and Bi's in Bi₂Se₃ by over half."], "structure": {"cell": {"a": 3.892, "b": 14.951, "c": 9.107}, "sites": [["Y", "2a", 0, 0, 0], ["Y", "4d", 0, 0.1196, 0.3997], ["Y", "4d", 0, 0.3178, 0.6142], ["Y", "4d", 0, 0.3645, 0.2438], ["Ir", "4d", 0, 0.2416, 0.9161], ["S", "2a", 0, 0, 0.6479], ["S", "2b", 0, 0.5, 0.7442]], "relaxed_in": "r²SCAN", "starting_structure": "a calculated one from the Open Quantum Materials Database"}, "values": {"sites": {"Y1": {"Vzz_1e21_V_per_m2": 6.36, "asymmetry": 0.39}, "Y2": {"Vzz_1e21_V_per_m2": 5.79, "asymmetry": 0.24}, "Y3": {"Vzz_1e21_V_per_m2": 3.84, "asymmetry": 0.27}, "Y4": {"Vzz_1e21_V_per_m2": -1.05, "asymmetry": 0.55}, "Ir": {"Vzz_1e21_V_per_m2": -30.3, "asymmetry": 0.77, "Vzz_axis": "at 88° to its shortest bond (to Y)", "isotope": "191Ir", "quadrupole_coupling_size_MHz": 598, "highest_NQR_line_MHz": 327}, "S1": {"Vzz_1e21_V_per_m2": 1.68, "asymmetry": 0.73, "isotope": "33S", "quadrupole_coupling_size_MHz": 2.82, "highest_NQR_line_MHz": 1.53}, "S2": {"Vzz_1e21_V_per_m2": 1.12, "asymmetry": 0.1, "isotope": "33S", "quadrupole_coupling_size_MHz": 1.88, "highest_NQR_line_MHz": 0.941}}}, "ground_state": {"method": "r²SCAN", "program": "dft", "energy_above_hull_meV_per_atom": 62, "magnetic_order": "none"}, "notes_on_the_results": {"notes": ["By Löwdin's projections in the DFT code, Ir's d orbitals hold 8.11 electrons, and dxy + dx²−y² − (dxz + dyz)/2 − dz² is +0.03, with z along the axis of Vzz. These counts move charge from anions to cations, so they compare only between sites with like neighbours, and to about 0.03 electron. A positive imbalance makes Vzz more positive, but uneven p orbitals, which aren't counted, often outweigh it.", "The gradient at Ir is less sure than the known error says.", "At Y1, Y2, Y3, Y4, S1 and S2, a coarser mesh of k-points may change the gradient by up to a quarter, or by 0.04 × 10²¹ V/m² where it is small."]}, "run_times": {"this_property": ["r²SCAN single point with electric field gradients (11 atoms, 864 k-points): 4.6 min on 4 vCPUs (Intel Xeon).", "r²SCAN single point with electric field gradients on a coarser k-mesh as a check (11 atoms, 400 k-points): 1.9 min on 4 vCPUs (Intel Xeon).", "r²SCAN single point (11 atoms, 400 k-points): 25 s on 16 vCPUs (Intel Xeon).", "Together these used 32 vCPU-minutes."]}}